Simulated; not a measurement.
{"formula": "HgZnP2O7", "space_group": "C2", "property": "electric field gradients and quadrupole couplings", "method": {"name": "r²SCAN", "program": "dft", "known_error": "These runs use's own PAW data, which differ from the ground state's."}, "notes": ["The gradients are for atoms at rest. Vzz is the tensor's principal value of largest size. A coupling is the size of eQVzz/h, for the isotope's tabulated quadrupole moment Q (Stone, IAEA, INDC(NDS)-0833, 2021). A site's number counts its element's sites in the structure's order.", "Spin–orbit coupling is left out, which can move the gradients at and beside Hg. In our tests it moved some heavy elements' by next to nothing, and Bi's in Bi₂Se₃ by over half.", "We haven't compared a gradient at Hg with measurement, so the known error doesn't cover it.", "The remaining notes are on the crystal's structure and ground state.", "The gap in r²SCAN is typically 20 to 30% too narrow, by our tests."], "caution": "Some of these results are doubtful; see the notes after them.", "structure": {"cell": {"a": 6.735, "b": 8.57, "c": 4.549, "beta": 101.66}, "sites": [["Hg", "2a", 0, 0, 0], ["Zn", "2a", 0, 0.3911, 0], ["P", "4c", 0.2092, 0.7115, 0.4143], ["O", "2b", 0, 0.7682, 0.5], ["O", "4c", 0.1366, 0.2073, 0.2908], ["O", "4c", 0.1805, 0.5567, 0.2529], ["O", "4c", 0.2439, 0.3465, 0.7832]], "relaxed_in": "r²SCAN", "starting_structure": "a calculated one from the Open Quantum Materials Database"}, "values": {"sites": {"Hg": {"Vzz_1e21_V_per_m2": 33.8, "asymmetry": 0.22, "Vzz_axis": "at 85° to its shortest bond (to O)", "isotope": "201Hg", "quadrupole_coupling_size_MHz": 317, "highest_NQR_line_MHz": 160}, "Zn": {"Vzz_1e21_V_per_m2": 1.36, "asymmetry": 0.22, "isotope": "67Zn", "quadrupole_coupling_size_MHz": 4.03, "highest_NQR_line_MHz": 1.2}, "P": {"Vzz_1e21_V_per_m2": 6.23, "asymmetry": 0.3}, "O1": {"Vzz_1e21_V_per_m2": 13.9, "asymmetry": 0.29, "isotope": "17O", "quadrupole_coupling_size_MHz": 8.58, "highest_NQR_line_MHz": 2.53}, "O2": {"Vzz_1e21_V_per_m2": 9.4, "asymmetry": 0.68, "isotope": "17O", "quadrupole_coupling_size_MHz": 5.82, "highest_NQR_line_MHz": 1.62}, "O3": {"Vzz_1e21_V_per_m2": 9.61, "asymmetry": 0.5, "isotope": "17O", "quadrupole_coupling_size_MHz": 5.95, "highest_NQR_line_MHz": 1.71}, "O4": {"Vzz_1e21_V_per_m2": -9.31, "asymmetry": 0.99, "isotope": "17O", "quadrupole_coupling_size_MHz": 5.76, "highest_NQR_line_MHz": 1.53}}}, "ground_state": {"method": "r²SCAN", "program": "dft", "energy_above_hull_meV_per_atom": 10, "magnetic_order": "none"}, "notes_on_the_results": {"notes": ["Where the asymmetry is near 1, Vzz's sign and axis say little."]}, "run_times": {"this_property": ["r²SCAN single point with electric field gradients (11 atoms, 324 k-points): 26 s on 4 vCPUs (Intel Xeon)."]}}